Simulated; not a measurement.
{"formula": "Pd4In3Al", "space_group": "R3", "property": "electric field gradients and quadrupole couplings", "method": {"name": "r²SCAN", "program": "our DFT code", "known_error": "In our tests on 74 crystals, 83 quadrupole couplings of various elements lay typically 10% from the measured ones, and within 25% four times in five, though small ones can be far off."}, "notes": ["The gradients are for atoms at rest. Vzz is the tensor's principal value of largest size. A coupling is the size of eQVzz/h, for the isotope's tabulated quadrupole moment Q (Stone, IAEA, INDC(NDS)-0833, 2021). A site's number counts its element's sites in the structure's order.", "Spin–orbit coupling is left out, which can move the gradients at and beside In. In our tests it moved some heavy elements' by next to nothing, and Bi's in Bi₂Se₃ by over half."], "caution": "Some of these results are doubtful; see the notes after them.", "structure": {"cell": {"a": 7.361, "c": 8.721}, "sites": [["Pd", "3a", 0, 0, 0], ["Pd", "9b", 0.0339, 0.7732, 0.4942], ["In", "9b", 0.108, 0.3968, 0.9165], ["Al", "3a", 0, 0, 0.7083]], "relaxed_in": "r²SCAN", "starting_structure": "a calculated one from the Open Quantum Materials Database"}, "values": {"sites": {"Pd1": {"Vzz_1e21_V_per_m2": 1.1, "asymmetry": 0.0, "isotope": "105Pd", "quadrupole_coupling_size_MHz": 17.6, "highest_NQR_line_MHz": 5.27}, "Pd2": {"Vzz_1e21_V_per_m2": -1.46, "asymmetry": 0.59, "isotope": "105Pd", "quadrupole_coupling_size_MHz": 23.3, "highest_NQR_line_MHz": 6.6}, "In": {"Vzz_1e21_V_per_m2": -8.4, "asymmetry": 0.29, "isotope": "115In", "quadrupole_coupling_size_MHz": 157, "highest_NQR_line_MHz": 26.0}, "Al": {"Vzz_1e21_V_per_m2": -2.59, "asymmetry": 0.0, "Vzz_axis": "along c (towards a neighbouring Pd)", "isotope": "27Al", "quadrupole_coupling_size_MHz": 9.19, "highest_NQR_line_MHz": 2.76}}}, "ground_state": {"method": "r²SCAN", "program": "our DFT code", "energy_above_hull_meV_per_atom": 38, "magnetic_order": "none"}, "notes_on_the_results": {"notes": ["By Löwdin's projections, Al's p orbital along the axis of Vzz holds 0.80 electrons, and the two across it 0.66 each on average. These counts move charge from anions to cations, so they compare only between sites with like neighbours, and to about 0.03 electron. In our tests an imbalance of under 0.2 electron followed the gradient poorly.", "The gradient at Pd1 and Pd2 is what is left of large parts that cancel. In our repeats of gradients over 0.3 × 10²¹ V/m² that passed our other checks, our DFT code's and VASP's sizes differed by over a quarter at 3 of 36 sites of Pd and 12 of 55 of Pt.", "At Pd1, Pd2 and In, a coarser mesh of k-points may change the gradient by up to a quarter, or by 0.04 × 10²¹ V/m² where it is small.", "The remaining notes are on the crystal's structure and ground state.", "Another structure of this formula, one from Alexandria in space group P4/mmm, lies 15 meV per atom below the crystal."]}, "run_times": {"this_property": ["Our DFT code, r²SCAN single point with electric field gradients, 2 runs (8 atoms): 15 s (1,458 k-points) and 80 s (3,456 k-points) on 16 vCPUs.", "Our DFT code, r²SCAN single point (8 atoms, 686 k-points): 85 s on 4 vCPUs (Intel Xeon).", "Together these used 31 vCPU-minutes."]}}